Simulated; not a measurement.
{"formula": "Mg3NiO4", "space_group": "Cmmm", "property": "Raman spectrum", "method": {"name": "harmonic modes at Γ, from force constants by displacements in r²SCAN+U, and Raman tensors by perturbation theory in PBEsol, with Placzek's formula for a powder's areas at 532 nm and 300 K, off resonance", "program": "The DFT code, with our own scripts for the modes, their symmetries and their areas", "known_error": "In our tests on 11 magnets with a gap, ten of them with a U, half of 62 measured Raman lines were met within 1.2%, and nine in ten within 3.8%."}, "notes": ["Strongest means of largest area. Widths aren't calculated, and a narrow line may stand taller.", "At third order the DFT code takes a magnet only in a GGA without a U, whose gap is usually far too narrow, and the response may then be several times too large. So the lines' areas, the permittivity and any longitudinal frequency are unsettled, and nothing that rests on them counts as a value.", "Only a few kinds of bond are examined in naming a mode's motion, so it may also stretch others.", "Scattering by magnons is left out.", "The remaining notes are on the crystal's structure and ground state.", "In our tests on oxides of divalent Mn or Ni, the gap in r²SCAN with a U was mostly too narrow, by up to 1.8 eV.", "r²SCAN+U can choose the wrong magnetic order, or give one to a crystal that really has none."], "caution": "Some of these results are doubtful; see the notes after them.", "values": {"lines_allowed_by_symmetry": 6, "strongest_line_cm-1": null, "strongest_line_percent_of_area": null, "strongest_line_efficiency_1e-9_per_cm_per_sr": null, "total_efficiency_1e-9_per_cm_per_sr": null, "lines": [{"frequency_cm-1": 362, "symmetry": "B3g", "area_percent_of_strongest": null, "kinetic_energy_and_motion": "O 100%; stretches Mg–O"}, {"frequency_cm-1": 368, "symmetry": "Ag", "area_percent_of_strongest": null, "kinetic_energy_and_motion": "O 100%; stretches Ni–O and Mg–O"}, {"frequency_cm-1": 368, "symmetry": "B1g", "area_percent_of_strongest": null, "kinetic_energy_and_motion": "O 100%; stretches Mg–O"}, {"frequency_cm-1": 372, "symmetry": "B2g", "area_percent_of_strongest": null, "kinetic_energy_and_motion": "O 100%; stretches Ni–O and Mg–O"}, {"frequency_cm-1": 568, "symmetry": "B1g", "area_percent_of_strongest": null, "kinetic_energy_and_motion": "O 100%; stretches Mg–O"}, {"frequency_cm-1": 584, "symmetry": "Ag", "area_percent_of_strongest": null, "kinetic_energy_and_motion": "O 100%; stretches Ni–O and Mg–O"}], "optical_modes_by_where_symmetry_allows_them": {"Raman": "2Ag + 2B1g + B2g + B3g", "infrared": "4B1u + 5B2u + 5B3u", "neither Raman nor infrared": "Au"}, "mean_electronic_permittivity_in_PBEsol": null}, "structure": {"cell": {"a": 5.927, "b": 8.39, "c": 2.973}, "sites": [["Mg", "2a", 0, 0, 0], ["Mg", "4f", 0.25, 0.25, 0.5], ["Ni", "2b", 0.5, 0, 0], ["O", "4h", 0.2478, 0, 0.5], ["O", "4i", 0, 0.2484, 0]], "relaxed_in": "r²SCAN+U (U = 2.4 eV on Ni)", "starting_structure": "a calculated one from the Open Quantum Materials Database"}, "ground_state": {"method": "r²SCAN+U", "program": "dft", "energy_above_hull_meV_per_atom": 8, "magnetic_order": "antiferromagnetic"}, "notes_on_the_results": {"notes": ["By the unsettled areas, the line of largest area, at 568 cm⁻¹ and of symmetry B1g, has an efficiency of 87.1 × 10⁻⁹ per cm and steradian, and 25% of the area of all the lines. Together, they have 353 × 10⁻⁹ per cm and steradian.", "The line at 362 cm⁻¹ is 93% as strong as the strongest, so a small error could make them change places.", "In the vibration at 568 cm⁻¹, with the largest move of an atom taken as 0.1 Å, the first-order changes of length include −0.07 to +0.07 Å for Mg–O (2.08 to 2.10 Å long).", "For the three strongest lines by the unsettled areas, the sites with at least 15% of the kinetic energy are: O2 (70%) and O1 (30%) in the B1g line at 568 cm⁻¹; O2 (100%) in the B3g line at 362 cm⁻¹; O1 (100%) in the B2g line at 372 cm⁻¹. An element's sites are numbered in the structure's order.", "With a least direct gap of only 1.48 eV in PBEsol, the Raman strengths are rough, and in our test a gap of 1.2 eV gave ZnO the wrong strongest line. They grow fast as a gap narrows, so any error in the gap shows in them, and a laser of 2.33 eV that is near the real gap, or above it, gives other strengths, by resonance.", "A separate calculation of its harmonic spectrum, by frozen waves, found no imaginary mode at its own wavevectors.", "The remaining notes are on the crystal's structure and ground state.", "The crystal lies 8 meV per atom above another structure of this formula, one from the Materials Project in space group Pm-3m."]}, "run_times": {"this_property": ["r²SCAN+U finite-difference Γ-point phonons with their ground state (16 atoms, 60 k-points, spin-polarised): 66 s on 16 vCPUs (AMD EPYC).", "PBEsol single point, 2 runs (16 atoms, spin-polarised): 16 s (60 k-points) and 29 s (270 k-points) on 4 vCPUs (Intel Xeon).", "PBEsol DFPT Raman tensors and χ⁽²⁾ with their ground state (16 atoms, 96 k-points, 240-point k-mesh for the field's response in a reduced basis, spin-polarised): 26 min on 16 vCPUs (Intel Xeon).", "PBEsol single point with band energies (16 atoms, 270 k-points, bands at 96 k-points, spin-polarised): 7 s on 16 vCPUs (AMD EPYC).", "PBEsol single point with band energies, 2 runs (16 atoms, 270 k-points, spin-polarised): 29 s (bands at 22 k-points) and 29 s (bands at 7 k-points) on 4 vCPUs (Intel Xeon).", "Together these used 7.5 vCPU-hours."]}}